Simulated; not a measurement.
{"formula": "SrCO3", "space_group": "P2_1/m", "property": "refractive index and optical absorption", "method": {"name": "r²SCAN by independent particles, moved to HSE06's gap, without excitons, local fields, phonons or spin–orbit coupling", "program": "dft", "known_error": "In our tests on 54 crystals with direct gaps over 1.2 eV, it missed the refractive index measured below the gap by 3% on average, while Abbe numbers were about a quarter too high, and absorption near the edge was often only half the measured."}, "notes": ["Local fields, which are strong in a molecule or a molecular ion, would lower the index most along its bonds, and can halve the birefringence, though they hardly changed a carbonate's.", "The onsets share the error of HSE06's gap. In our tests on 19 crystals other than halides to which it gave over 6 eV, HSE06 missed the measured gap, mostly an edge of absorption, by 0.65 eV on average, and was usually too narrow.", "Coordinates of k are in the reciprocal axes of the conventional cell.", "The remaining notes are on the crystal's structure and ground state.", "The gap in r²SCAN is typically 20 to 30% too narrow, by our tests."], "structure": {"cell": {"a": 4.298, "b": 5.081, "c": 6.419, "beta": 108.22}, "sites": [["Sr", "2e", 0.1082, 0.25, 0.2723], ["C", "2e", 0.5014, 0.25, 0.746], ["O", "2e", 0.8029, 0.25, 0.8683], ["O", "4f", 0.3554, 0.0307, 0.6786]], "relaxed_in": "r²SCAN", "starting_structure": "a calculated one from the Open Quantum Materials Database"}, "values": {"refractive_index_at_long_wavelengths": 1.62, "electronic_permittivity": 2.63, "refractive_index_at_589_nm": 1.63, "refractive_index_at_589_nm_by_polarisation": {"at 21° from c": 1.52, "along b": 1.69, "at 39° from a": 1.69}, "birefringence_at_long_wavelengths": 0.167, "birefringence_at_589_nm": 0.175, "abbe_number": 69, "onset_of_direct_absorption_at_1_per_μm_eV": 7.52, "onset_above_band_gap_eV": 1.0, "onset_of_direct_absorption_at_10_per_μm_eV": 8.22, "direct_absorption_at_589_nm_per_μm": 0, "efficiency_of_an_ideal_solar_cell_0.5_μm_thick_by_direct_absorption_percent": 0.0}, "measured": ["Measured on SrCO3 (aragonite type, Pnma): refractive index 1.62 (average over the principal directions).", "Measured on SrCO3 (Pnma): refractive index 1.61 (at 589 nm).", "Measured on SrCO3 (strontianite, Pnma): size of the birefringence 0.148 (at 589 nm, gamma minus alpha).", "Measured on SrCO3 (strontianite, Pnma): size of the birefringence 0.148 (at 589 nm).", "Measured on SrCO3 (strontianite, Pnma): size of the birefringence 0.15 (single crystal, at 589 nm)."], "ground_state": {"method": "r²SCAN", "program": "dft", "energy_above_hull_meV_per_atom": 18, "magnetic_order": "none"}, "notes_on_the_results": {"notes": ["Every transition is moved up by 1.29 eV, which makes the least direct gap 6.67 eV, as in HSE06. The band gap in HSE06 is 6.52 eV, and without phonons nothing is absorbed between the two.", "The transition across r²SCAN's least direct gap, at a point near k = (0.32, 0, −0.45), is weak: its Kane energy 2|p|²/m is 0.02 eV, as a mean over polarisations. The first transition at that point whose mean Kane energy is 1 eV or more lies 1.90 eV higher.", "Direct absorption that is under 1 per μm, but can still matter in a thick piece, begins at the least direct gap of 6.67 eV.", "Some polarisation reaches 1 per μm at 7.38 eV, and at 8.17 eV all of them do, a spread of 0.79 eV. The first polarisation lies along b and the last at 16° from c, 90° apart.", "Up to 14 eV, the mean ε₂, smoothed by 0.1 eV, has peaks of 4.3 at 9.0 eV, 2.2 at 12.1 eV and 1.9 at 12.8 eV.", "The remaining notes are on the crystal's structure and ground state.", "The crystal's relaxation began in space group P2_1/c with 20 atoms in the primitive cell, and ended within 0.03 Å of the higher symmetry of space group P2_1/m.", "The crystal lies 18 meV per atom above another structure of this formula, a measured one (COD 9008198) in space group Pnma."]}, "run_times": {"this_property": ["HSE06 single point with band energies (10 atoms, 40 k-points, bands at 4 k-points): 8 s on 16 vCPUs (AMD EPYC).", "r²SCAN single point with independent-particle optics (10 atoms, 150 k-points, 75-point k-mesh for the optics, 72 bands, k·p interpolation between the k-points): 27 s on 4 vCPUs (AMD EPYC).", "r²SCAN single point with independent-particle optics (10 atoms, 150 k-points, 1 k-point for the optics, 30 empty bands): 13 s on 4 vCPUs (AMD EPYC).", "Together these used 4.8 vCPU-minutes."]}}